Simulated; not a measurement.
{"formula": "LaAl", "space_group": "Cmcm", "property": "relaxed structure and ground state", "method": {"name": "PBE", "program": "VASP 6.6.1", "in_general": "The crystal is relaxed with density functional theory in VASP, a plane-wave PAW code, using PBE, a GGA functional, with spin. DFT starts from a learned potential's guess (PET-MAD or PET-OMat) where that lies near the starting structure, and from the starting structure too where the guess goes far. A few collinear magnetic orders are tried wherever a moment survives, and the relaxation keeps the starting symmetry unless such an order lowers it. All this is at 0 K, for perfectly ordered crystals, without zero-point energy, spin–orbit coupling, a Hubbard U or long-range dispersion forces. VASP gives the energies, forces and stresses, and our own optimiser moves the atoms and the cell, with the stress corrected for the finite cutoff."}, "values": {"volume_Å3_per_atom": 26.54, "density_g_per_cm3": 5.19, "formation_energy_eV_per_atom": -0.413, "band_gap_eV": 0.0, "magnetic_order": "none"}, "structure": {"cell": {"a": 9.479, "b": 7.769, "c": 5.767}, "sites": [["La", "8g", 0.1781, 0.3364, 0.25], ["Al", "4a", 0, 0, 0], ["Al", "4c", 0, 0.6964, 0.25]], "relaxed_in": "PBE", "starting_structure": "a calculated one from the Materials Project", "before_relaxation": {"space_group": "Cmcm", "cell": {"a": 9.471, "b": 7.795, "c": 5.742}, "sites": [["La", "8g", 0.1774, 0.3357, 0.25], ["Al", "4a", 0, 0, 0], ["Al", "4c", 0, 0.6983, 0.25]]}}, "notes_on_the_results": {"notes": ["Relaxed LaAl: space group Cmcm, 8 atoms in the primitive cell, 26.54 Å³ per atom, 5.19 g/cm³", "Neighbours: La has 8 Al at 3.24 to 3.61 Å and 5 La (1 at 3.38, 2 at 3.46 and 2 at 3.84 Å). Al1 has 4 Al (2 at 2.76 and 2 at 2.88 Å) and 8 La (4 at 3.43 and 4 at 3.61 Å) [icosahedron]. Al2 has 2 Al at 2.76 Å (63° apart) and 8 La (2 at 3.24, 2 at 3.27 and 4 at 3.35 Å).", "Formation energy: −0.413 eV per atom, from double hcp La (space group P6_3/mmc) and fcc Al (space group Fm-3m).", "Magnetism: no moments. No lower state came from starting with parallel spins.", "Band gap (PBE): none, so it is a metal. The density of states at the Fermi level, averaged over about 0.1 eV, is 0.44 per eV per atom."]}, "run_times": {"this_calculation": ["VASP, PBE single point, 4 runs (8 atoms): from 25 s (120 k-points, light settings) to 84 s (120 k-points, spin-polarised, light settings) on 16 vCPUs (AMD EPYC), summing to 3.6 min.", "The learned potential PET-OMat, finite-difference Hessian to precondition DFT's relaxation, 2 runs (8 atoms): 9 to 11 s each on 4 vCPUs (AMD EPYC).", "VASP, PBE relaxation, 2 runs (8 atoms, 3 steps): 75 s (96 k-points) and 2.7 min (240 k-points) on 16 vCPUs (AMD EPYC).", "VASP, PBE single point with band energies (8 atoms, 200 k-points, bands at 118 k-points): 2.1 min on 16 vCPUs (AMD EPYC).", "Together these used 2.6 vCPU-hours."]}}